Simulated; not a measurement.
{"formula": "K2Pa2PuTe6", "space_group": "C2/m", "property": "band gap", "method": {"name": "HSE06, without phonons or spin–orbit coupling", "program": "dft", "known_error": "We have no test on such magnets, and in our tests on four magnetic dioxides of actinides HSE06 missed the measured gap by 0.3 eV on average."}, "notes": ["HSE06 with spin–orbit coupling isn't set up here for magnets.", "Spin–orbit coupling, which is left out, splits a partly filled f shell, and may change this gap markedly.", "Coordinates of k are in the reciprocal axes of the conventional cell.", "The remaining notes are on the crystal's structure and ground state.", "Few compounds of Pa have been made, so a missing competing phase is likelier than usual.", "A partly filled 5f shell has several states in r²SCAN, and a calculation can end in one that is up to 0.1 eV per atom above the lowest, with another gap and another ranking of the magnetic orders. In our tests, r²SCAN's volumes for metals with moments on uranium, plutonium or americium ran from 6% too small to 15% too large.", "DFT can miss strong correlation in the 5f bands of protactinium and plutonium, so the real states at the Fermi level may be quite different.", "r²SCAN+rVV10 can give a metal moments that are too large, or that the real one lacks, and can choose the wrong order."], "caution": "The crystal's structure or ground state is in some doubt; see the notes after the results.", "structure": {"cell": {"a": 7.78, "b": 13.529, "c": 8.573, "beta": 107.38}, "sites": [["K", "4g", 0, 0.1639, 0], ["Pa", "4h", 0, 0.3326, 0.5], ["Pu", "2c", 0, 0, 0.5], ["Te", "4i", 0.2731, 0, 0.2851], ["Te", "8j", 0.2419, 0.1692, 0.7152]], "relaxed_in": "r²SCAN+rVV10", "starting_structure": "a calculated one from the Alexandria database"}, "values": {"band_gap_eV": 0.45, "gap_type": "direct", "valence_top_at": "zone-boundary point k = (0, 1, 0)", "conduction_bottom_at": "zone-boundary point k = (0, 1, 0)", "least_direct_gap_eV": 0.45, "band_gap_with_spin_orbit_eV": null}, "ground_state": {"method": "r²SCAN+rVV10", "program": "dft", "energy_above_hull_meV_per_atom": 29, "band_gap_eV": 0.0, "band_gap_with_spin_orbit_eV": 0.0, "magnetic_order": "ferromagnetic", "kind_of_order_is_decided_in_this_method": false}, "notes_on_the_results": {"notes": ["Both edges belong to the majority spin.", "The remaining notes are on the crystal's structure and ground state.", "The ground state's moments on protactinium and plutonium are the spins alone, without the orbital moments that spin–orbit coupling brings. The real moments on protactinium and plutonium, and their order, may be quite different, and in many such metals they vanish.", "The magnetic order is undecided, since an order that lay near or below parallel spins in rougher runs has no final run on this structure."]}, "run_times": {"this_property": ["HSE06 single point with band energies, 3 runs (11 atoms, 48 k-points, bands at 8 k-points, spin-polarised): 20 min to 2.2 h each on 32 vCPUs (AMD EPYC), summing to 4.6 h.", "PBEsol+U single point, 2 runs (11 atoms, 8 k-points, spin-polarised): 13 s to 2.6 min each on 4 vCPUs (AMD EPYC).", "PBEsol+U search for the lowest filling of the orbitals (11 atoms, 8 k-points, spin-polarised, light settings): 1.7 min on 4 vCPUs (AMD EPYC).", "Together these used 148 vCPU-hours."]}}